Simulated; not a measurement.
{"formula": "Nb2PdSe2S4", "space_group": "C2/m", "property": "surface energy and work function", "of": {"face": "(4 0 -1)", "termination": "S, with S at 0.50 Å, Nb at 1.35 Å, Se at 1.95 Å and Pd at 2.66 Å beneath it as cut"}, "method": {"name": "r²SCAN+rVV10 on a slab", "program": "dft", "known_error": "In our r²SCAN tests, work functions were 0.2 eV too low on average and up to 0.7 (37 faces of 16 crystals), and five elements' mean surface energies within 21% of measurement; compounds' are untested."}, "notes": ["The surface stress is rough: in our test on one face of a metal, it went from 0.8 to 1.9 N/m with the mesh and the thickness.", "Layers, chains or molecules can stay where the learned potential left them, with forces under the limit, so the outer atoms' moves are unsure.", "The cut isn't flat, but goes round some atoms.", "The cut breaks 3.3 Nb–S (2.61 Å) bonds per nm², for the two new faces together.", "The slab is bare and stoichiometric. A learned potential (PET-OMat) chose its cut and starting positions, from which r²SCAN+rVV10 relaxed it. A reconstruction may have been missed, and no other thickness was tried."], "values": {"surface_energy_J_per_m2": 0.34, "work_function_eV": 5.65, "tensile_surface_stress_averaged_over_directions_N_per_m": 0.4, "outer_atoms_move_out_from_slab_middle_A": {"S": -0.6}}, "structure": {"cell": {"a": 12.221, "b": 3.307, "c": 9.982, "beta": 115}, "sites": [["Pd", "2a", 0, 0, 0], ["Nb", "4i", 0.3183, 0, 0.707], ["Se", "4i", 0.0026, 0, 0.2473], ["S", "4i", 0.2097, 0, 0.1251], ["S", "4i", 0.3334, 0, 0.4544]], "relaxed_in": "r²SCAN+rVV10", "starting_structure": "a calculated one from the Open Quantum Materials Database", "slab": {"atoms": 36, "thickness_A": 12.1, "surface_cell": {"a": 3.31, "b": 18.32, "gamma": 84.8}}}, "ground_state": {"method": "r²SCAN+rVV10", "program": "dft", "energy_above_hull_meV_per_atom": 0, "magnetic_order": "none"}, "run_times": {"this_property": ["The learned potential PET-OMat, first guess at the structure, which DFT may not use (9 atoms): 9 s on 4 vCPUs (AMD EPYC).", "The learned potential PET-OMat, screening and relaxations of candidate slabs, 2 runs (at most 112 atoms): 94 s (1 face) and 3.1 min (15 faces) on 16 vCPUs (AMD EPYC).", "r²SCAN+rVV10 relaxation in a fixed cell, 2 runs (cell with vacuum): 36 s (27 atoms, 44 k-points, 5 steps) and 62 s (36 atoms, 22 k-points, 6 steps) on 16 vCPUs (AMD EPYC).", "r²SCAN+rVV10 single point, 4 runs: from 30 s (27 atoms, 102 k-points, cell with vacuum) to 54 s (36 atoms, 51 k-points, cell with vacuum) on 16 vCPUs (AMD EPYC), summing to 2.5 min.", "Together these used 2.4 vCPU-hours.", "These runs were for 2 cuts of its faces together."]}}